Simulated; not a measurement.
{"formula": "Ba3Sr4Ca5", "space_group": "P-1", "property": "electric field gradients and quadrupole couplings", "method": {"name": "r²SCAN", "program": "dft", "known_error": "In our tests on 74 crystals, none a known magnet or with a U, 83 quadrupole couplings lay typically 10% from the measured ones, but small ones can be far off, and in four salts with nearly degenerate d orbitals Fe's Mössbauer splittings were mostly 1.6 to 3 times too large."}, "caution": "Some of these results are doubtful; see the notes after them.", "values": {"sites": null}, "structure": {"cell": {"a": 7.266, "b": 10.262, "c": 10.347, "alpha": 65.11, "beta": 71.28, "gamma": 70.99}, "sites": [["Ba", "1a", 0, 0, 0], ["Ba", "2i", 0.2422, 0.3618, 0.6298], ["Sr", "2i", 0.0452, 0.3088, 0.1448], ["Sr", "2i", 0.1503, 0.8535, 0.4071], ["Ca", "1d", 0.5, 0, 0], ["Ca", "2i", 0.3981, 0.5871, 0.145], ["Ca", "2i", 0.4565, 0.8629, 0.6933]], "relaxed_in": "r²SCAN", "starting_structure": "a calculated one from the Alexandria database"}, "ground_state": {"method": "r²SCAN", "program": "dft", "energy_above_hull_meV_per_atom": 60, "magnetic_order": "ferromagnetic", "kind_of_order_is_decided_in_this_method": false}, "notes_on_the_results": {"notes": ["The run for the nuclei lost most of the crystal's weak moments, so its values aren't those of the magnetic state.", "The gradients are for atoms at rest. Vzz is the tensor's principal value of largest size, in 10²¹ V/m², and η its asymmetry. C_Q is the size of eQVzz/h, for ¹³⁷Ba, which has spin 3/2 and Q = +236 mb (Stone, IAEA, INDC(NDS)-0833, 2021). A site's number counts its element's sites in the structure's order. None is given as a value, since a gradient at Ba didn't settle.", "At Ba1, Vzz = +5.33 at 13° to its shortest bond (to Ca) and η = 0.45, so ¹³⁷Ba has C_Q = 30.4 MHz and its NQR line at 15.7 MHz. A coarser mesh of k-points changes it by 12%.", "The gradient at Ba2 didn't settle, since its Vzz of about −2.93 changes by 1.23 on a coarser mesh of k-points.", "Vzz at other sites: Sr1 +2.58, Sr2 +1.31, Ca1 +2.63, Ca2 +0.30, Ca3 +0.36. Vzz at Sr, Ca2 and Ca3 is unsure, since it changes much with the k-points.", "At another element's site that isn't called unsure, a coarser mesh of k-points may change the gradient by up to a quarter, or by 0.04 × 10²¹ V/m² where it is small.", "The remaining notes are on the crystal's structure and ground state.", "The magnetic order is undecided, since no order with opposed spins was tried. DFT often gives a metal weak moments that the real one lacks, so this one's may not be real."]}, "run_times": {"this_property": ["r²SCAN single point with electric field gradients, 2 runs (12 atoms, spin-polarised): 15 min (324 k-points) and 91 min (175 k-points) on 16 vCPUs (AMD EPYC)."]}}